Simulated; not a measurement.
{"fragment": "CH3CC", "formula": "C3H3", "covered_by": "Al*, 16 in the cell, or 15.8 a nm²", "face": "RhAl(110)", "about": "Part of a network of reactions for the thermal atomic layer deposition of RhAl on itself. The slab was cut from the crystal at rev-vdW-DF2's lattice (a = 2.990 Å), and is 6.4 Å thick, with its lowest 50% of atoms held and Al and Rh outermost. In rev-vdW-DF2 it had the lowest surface energy of 8 endings of 5 low-index faces that aren't polar, each in its smallest cell, at chemical potentials midway between those of the film's equilibria with its two neighbouring solids. In rev-vdW-DF2's tests of this slab with Cl, CO and an adatom, a finer k-mesh than the energies' moved an energy of adsorption by up to 0.04 eV (2.3%), a wider cell (where the site was the same) by 0.009 eV (0.5%), and more held layers by 0.06 eV (3.7%), where the percentages are of those energies' mean size.", "method": "Plane-wave PAW DFT in our DFT code. rev-vdW-DF2 made the structures and vibrations, from starts that learned potentials proposed, and r²SCAN+rVV10, optB88-vdW and RPBE are single points on those structures. optB88-vdW is close kin to rev-vdW-DF2, so their agreement shows little. RPBE has no dispersion, so it binds large fragments too weakly, to the slab and to each other. A star marks what is adsorbed. Energies are electronic, with no zero-point energy unless they say so. PET-MAD ran with D3 dispersion. The slab is Al32Rh32, with its lowest 32 atoms held, in a cell of 1.01 nm² by 25 Å, with a dipole correction. Its k-mesh is 2×2 shifted for structures and 3×3 for energies, which are extrapolated from a Gaussian smearing of 0.2 eV. Each energy had a search for lower electronic states. rev-vdW-DF2's also tested for a magnet, and the other methods have spin only where it found one. In a bond or a structure the slab's atoms are marked (s) and the layer's (l), and z is from the slab's highest atom under the layer alone. Atoms count as bonded within 1.22 times the sum of their covalent radii plus 0.1 Å, and hollows of different stacking aren't told apart. Wavenumbers are with the slab held still, so by the reduced mass the stretch of a bond to one of its atoms is too low, by up to about half where that atom is much the lighter. The layer is held still too, so the stretch of a heavy atom's bond to one of its light atoms can be several times too low. The layer serves as the surface. Its atoms stay near their places in the lowest arrangement found in which all touch the slab, and none of the slab's moves by over about 1.8 Å. Each energy is taken against that layer alone. Whatever the equation names is added to the whole layer. Whether such a layer would form, or last at a process's temperature, isn't tested here.", "the_layer_alone_in_rev-vdW-DF2": {"copies_by_their_bonds": {"Al to 1 Al and 1 Rh": 4, "Al to 1 Al and 2 Rh": 4, "Al to 2 Al and 1 Rh": 4, "Al to 2 Al": 2, "Al to 2 Al and 2 Rh": 2}, "contacts_of_bonding_length_between_copies": {"Al–Al": 48}}, "known_errors": ["Against 9 binding energies of H, O and small molecules on Ru, Rh and Ir, derived from measurements, the mean absolute error was 0.33 eV (29% of the mean size) in rev-vdW-DF2, 0.49 (43%) in r²SCAN+rVV10, 0.33 (29%) in optB88-vdW and 0.29 (25%) in RPBE. In rev-vdW-DF2, all of them were too strong. RPBE's error is mostly that of NH₃ and two alkanes, which it binds too weakly or not at all. In rev-vdW-DF2, 7 differences between them of over 0.2 eV (0.61 on average) were 25% off, and 100% had the right sign. So rev-vdW-DF2 missed our pass mark (0.2 eV and 25%, with differences under 50% off and 85% right in sign). Trends between faces are barely tested. No measured case had a halogen, a precursor or a large ligand, or was on Mo or a compound.", "That check is of clean faces. Among spectators only two values were checked, water's binding among O on Ru and CO's barrier to burning among O on Rh (with 0.44 of a layer, against the measured 0.5), and the mean absolute error was 0.18 eV (20% of the mean size) in rev-vdW-DF2, 0.33 (37%) in r²SCAN+rVV10, 0.18 (21%) in optB88-vdW and 0.27 (30%) in RPBE. These are too few for a pass.", "A lower arrangement may exist. A fragment that is no step's reactant has seldom had such a start.", "Of 161 random states and tops on covered faces, a search twice as long from another seed found one lower by over 0.1 eV for 29 (18%), by 1.12 eV at most, and only a higher one for 25. It found one for 1 of the 2 that had none.", "In 14 random cases with no spin in the narrower cells, VASP's r²SCAN+rVV10 gave the saddles' heights over their two ends within 0.008 eV of this program's on average (1.0% of their mean size), and 0.04 eV at worst."], "search": "The learned potential PET-MAD relaxed 112 starts, and then 64 changes to the lowest. Another learned potential relaxed the lowest again, with more starts. DFT relaxed 5 of the proposed structures.", "reaction": "3 CH4(g) → CH3CC* + 4.5 H2(g)", "its_energy_eV": {"covered": {"rev-vdW-DF2": 3.81, "r²SCAN+rVV10": 4.52, "optB88-vdW": 3.56, "RPBE": 4.88, "range": "1.32 eV, 31% of their mean size (0.96 eV without RPBE)", "signs": "agree"}, "clean": {"rev-vdW-DF2": 3.46, "r²SCAN+rVV10": 3.76, "optB88-vdW": 3.47, "RPBE": 4.4}}, "rise_from_the_clean_face_eV": {"rev-vdW-DF2": 0.36, "r²SCAN+rVV10": 0.76, "optB88-vdW": 0.09, "RPBE": 0.48, "range": "0.67 eV, 159% of their mean size (0.67 eV without RPBE)", "signs": "agree"}, "in_rev-vdW-DF2": {"bonded": "C to 3 Al; C to 2 Al", "bonded_on_the_clean_face": "C to 1 Al and 2 Rh (×2)", "bonds_to_the_slab_Å": {"C1–Al(l)": [1.96, 2.02, 2.2], "C2–Al(l)": [2.02, 2.16]}, "own_bonds_Å": {"C1–C2": 1.4, "C2–C3": 1.51, "C3–H4": 1.11, "C3–H5": 1.1, "C3–H6": 1.1}, "bader_charge_e": "not given, as its basins were doubtful", "work_function_eV": {"the_layer_alone": 4.21, "with_it": 4.09}, "wavenumbers_cm-1": "114 172 195 280 317 392 482 571 918 964 1045 1284 1339 1410 1421 2886 2943 2987", "structure_Å": "C1 0.00 0.00 3.11; C2 0.19 -1.30 3.60; C3 0.71 -1.56 4.99; H4 1.53 -0.86 5.25; H5 1.08 -2.59 5.12; H6 -0.10 -1.39 5.72; Al(l) 1.53 -1.05 1.93; Al(l) -1.47 0.78 1.96; Al(l) 0.93 1.71 3.32; Al(l) -0.50 -2.76 2.40"}, "doubts": ["Some of these results are doubtful; see the notes after them."], "notes_on_the_results": {"doubts": ["CH3CC* moves an atom of the slab or the layer by 1.54 Å, so it doesn't simply lie on the face as that was cut."]}, "run_times": ["a search for a fragment's layers with the learned potential PET-MAD (84 atoms): 952 s on 16 vCPUs (AMD EPYC).", "anneals by molecular dynamics, and relaxations with a learned potential, and not DFT (80 atoms): 127 s on one shared H100.", "relaxations with a learned potential, and not DFT, 2 runs (80 to 86 atoms): 1 to 15 s each on one shared H100.", "rev-vdW-DF2 relaxation of a slab in our DFT code, 8 runs (80 to 86 atoms): 39 to 515 s each on 16 vCPUs (AMD EPYC, Intel Xeon).", "rev-vdW-DF2 single point on a slab in our DFT code, with a search for lower electronic states, 4 runs (80 to 86 atoms): 18 to 275 s each on 16 vCPUs (AMD EPYC).", "a search for a fragment's poses with the learned potential PET-MAD (86 atoms): 526 s on 16 vCPUs (AMD EPYC).", "r²SCAN+rVV10 single point on a slab in our DFT code, with a search for lower electronic states, 2 runs (80 to 86 atoms): 91 to 171 s each on 16 vCPUs (AMD EPYC, Intel Xeon).", "optB88-vdW single point on a slab in our DFT code, with a search for lower electronic states, 2 runs (80 to 86 atoms): 44 to 45 s each on 16 vCPUs (AMD EPYC, Intel Xeon).", "RPBE single point on a slab in our DFT code, with a search for lower electronic states, 2 runs (80 to 86 atoms): 57 to 141 s each on 16 vCPUs (Intel Xeon).", "rev-vdW-DF2 force constants of an adsorbate by finite differences in our DFT code (86 atoms): 548 s on 16 vCPUs (Intel Xeon)."]}